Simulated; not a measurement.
{"formula": "CsHoCdTe3", "space_group": "Cmcm", "property": "Bader charges", "method": {"name": "r²SCAN+rVV10, with Bader's analysis of the density", "program": "our DFT code", "known_error": "In our tests on ten compounds of lanthanides with 4f in the core, our DFT code's charge on the lanthanide was 0.03 to 0.08 e higher than VASP's, and no other element's differed by more."}, "notes": ["Sites are numbered by element in the order of the structure's list, and are given only where an element's atoms differ by 0.05 e or more.", "A Bader charge is not an oxidation state: in a salt it's usually smaller, and in an alloy it also counts how the atoms share the space.", "Our own script averages the atoms' charges, and gives any maximum of the density on a bond between two like atoms of a non-metal or metalloid to those atoms.", "The values leave out spin–orbit coupling.", "The remaining notes are on the crystal's structure and ground state.", "Ho is calculated as trivalent, with its 4f electrons held in the core, so their moment and levels are left out. Its PAW file is pslibrary's, regenerated with an added f projector that was set by agreement with VASP.", "The gap in r²SCAN+rVV10 is typically 20 to 30% too narrow, by our tests.", "With spin–orbit coupling a gap in r²SCAN+rVV10 is usually too narrow, so it needn't be nearer the real one than the gap without.", "The ground state's values with spin–orbit coupling are our DFT code's without it, plus the changes that VASP finds in r²SCAN, since our DFT code can't add it with our PAW files that hold 4f electrons in the core."], "caution": "The crystal's structure or ground state is in some doubt; see the notes after the results.", "values": {"mean_charges_e": {"Cs": 0.78, "Ho": 1.8, "Cd": 0.48, "Te": -1.02}, "charges_of_unlike_sites_e": {"Te1": -0.97, "Te2": -1.05}, "mean_basin_volumes_Å3": {"Cs": 39.2, "Ho": 17.5, "Cd": 22.0, "Te": 47.0}}, "structure": {"cell": {"a": 4.476, "b": 16.729, "c": 11.731}, "sites": [["Cs", "4c", 0, 0.2512, 0.25], ["Ho", "4a", 0, 0, 0], ["Cd", "4c", 0, 0.5414, 0.25], ["Te", "4c", 0, 0.936, 0.25], ["Te", "8f", 0, 0.3758, 0.5442]], "relaxed_in": "r²SCAN+rVV10", "starting_structure": "a measured one from the Crystallography Open Database"}, "ground_state": {"method": "r²SCAN+rVV10", "program": "our DFT code", "energy_above_hull_meV_per_atom": 0, "magnetic_order_without_4f_moments": "none"}, "notes_on_the_results": {"notes": ["The remaining notes are on the crystal's structure and ground state.", "The ground state's band edges weren't searched for again with spin–orbit coupling, so its gap with that may be too wide."]}, "run_times": {"this_property": ["Our DFT code, r²SCAN+rVV10 single point with Bader charges (12 atoms, 120 k-points): 49 s on 4 vCPUs (AMD EPYC)."]}}